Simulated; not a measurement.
{"formula": "Sr6PaO8", "space_group": "Fm-3m", "property": "relaxed structure and formation energy", "method": {"name": "r²SCAN", "program": "dft", "known_error": "On compounds of Pa to Cm in our tests, with or without rVV10, it missed over 50 measured formation enthalpies by 0.07 to 0.08 eV per atom and 147 volumes by 2.2% on average. Its competing phases and elements may have used any of our builds. Put on one zero, their energies agreed within 0.13 meV per atom in nine of ten, but about one magnetic run in fifty ended in another state."}, "notes": ["A learned potential took the relaxation's first steps, and DFT finished it. No distortion of lower symmetry was looked for, except any that an order of spins or orbitals brings, so the crystal may be unstable against one.", "The values with spin–orbit coupling rest on a further run, with no atom moved and the spins started along c. All the others leave it out. With Pa to Cm we haven't tested the coupling's effect on the formation energy against measurement, and it can differ much between functionals and between programs.", "The hull is built from a list of measured and predicted phases of these elements, in the same method. Most of those were relaxed by a learned potential and then loosely by DFT, which in a few left the potential's cell as it was.", "In our tests the cohesive energies of Th to Cm missed by up to 1 eV per atom.", "A label such as O1 counts that element's sites, in the structure's order.", "The formation energy is relative to fcc Sr (ferromagnetic in r²SCAN, unlike the real metal; the moments lower that metal by about 8 meV per Sr atom), tetragonal Pa and O₂ molecules.", "Our list of phases has no other structure of this formula, so none was compared.", "Few compounds of Pa have been made, so a missing competing phase is likelier than usual.", "A partly filled 5f shell has several states in r²SCAN, and a calculation can end in one that is up to 0.1 eV per atom above the lowest, with another gap and another ranking of the magnetic orders.", "The moments on protactinium are the spins alone, without the orbital moment, which opposes the spin and is usually as large or larger. The real moments on protactinium, and their order, may be quite different, or they may vanish.", "Protactinium has no stable isotope, so this crystal is radioactive.", "Its gap is called direct or indirect in the zone of the magnetic cell, which is twice as large as the crystal's primitive cell and folds its bands. r²SCAN puts the filled 5f levels of protactinium too high and the empty ones too low, so the real gap may be much wider than r²SCAN's, as it was by 1.5 to 2 eV in our tests of three dioxides.", "Its two gaps alone don't show whether spin–orbit coupling has inverted the bands.", "r²SCAN can choose the wrong magnetic order, or give one to a crystal that really has none."], "caution": "Some of these results are doubtful; see the notes after them.", "structure": {"cell": {"a": 10.299}, "sites": [["Sr", "24d", 0, 0.25, 0.25], ["Pa", "4a", 0, 0, 0], ["O", "8c", 0.25, 0.25, 0.25], ["O", "24e", 0.2193, 0, 0]], "relaxed_in": "r²SCAN", "before_relaxation": {"source": "a calculated one from the Alexandria database", "space_group": "Fm-3m", "cell": {"a": 10.376}, "sites": [["Sr", "24d", 0, 0.25, 0.25], ["Pa", "4a", 0, 0, 0], ["O", "8c", 0.25, 0.25, 0.25], ["O", "24e", 0.2176, 0, 0]]}}, "values": {"formation_energy_eV_per_atom": -3.137, "energy_above_hull_meV_per_atom": 30, "cohesive_energy_eV_per_atom": 5.8, "band_gap_eV": 0.26, "gap_is_direct": true, "least_direct_gap_eV": 0.26, "density_g_per_cm3": 5.38, "volume_Å3_per_atom": 18.21, "magnetic_order": "antiferromagnetic", "kind_of_order_is_decided_in_this_method": false, "net_moment_μB_per_formula_unit": 0.0, "formation_energy_with_spin_orbit_eV_per_atom": -3.14, "band_gap_with_spin_orbit_eV": 0.17, "dimensions_of_bonding": 3, "is_polar": false, "nearest_neighbours_Å": {"Pa–O": 2.26, "Sr–O": 2.57}, "neighbours": {"Sr": "6 O (2 at 2.57 and 4 at 2.59 Å) [SrO₆ octahedron, angles 76 to 104°]", "Pa": "6 O at 2.26 Å [PaO₆ octahedron]", "O1": "6 Sr at 2.57 Å", "O2": "1 Pa at 2.26 Å and 4 Sr at 2.59 Å"}, "shortest_distances_of_other_pairs_Å": {"Sr–Sr": 3.64, "Sr–Pa": 3.64}, "lowest_mixture_of_other_formulas": [{"formula": "SrO", "space_group": "Fm-3m", "share_of_atoms": 0.533, "formation_energy_eV_per_atom": -2.976, "structure_is_from": "the Materials Project"}, {"formula": "Sr2PaO4", "space_group": "Pbam", "share_of_atoms": 0.467, "formation_energy_eV_per_atom": -3.388, "structure_is_from": "Alexandria"}], "energy_above_that_mixture_meV_per_atom": 30}, "notes_on_the_results": {"notes": ["Through its 6 O, Sr shares edges with 8 Sr and 2 Pa, and corners with 6 Sr (Sr–O–Sr 166 to 180°). Through its 6 O, Pa shares edges with 12 Sr.", "The magnetic order is undecided, since the lowest states are too close to rank with confidence. The spins lie 7.3 Å or more apart and hardly couple, so they would be paramagnetic at all but the lowest temperatures.", "The gap depends on the order: in r²SCAN and on the same k-points, another state, with a net moment of 1.0 μB per formula unit, has a gap that is 0.13 eV narrower."]}, "run_times": {"relaxation_and_ground_state": ["The learned potential PET-MAD, first guess at the structure, which DFT may not use (15 atoms): 9 s on 4 vCPUs (AMD EPYC).", "r²SCAN single point, 6 runs: from 11 s (15 atoms, 4×4×4 k-mesh, spin-polarised, light settings) to 51 s (30 atoms, 32 k-points, spin-polarised, light settings) on 4 vCPUs (Intel Xeon), summing to 2.3 min.", "r²SCAN single point, 2 runs (30 atoms, spin-polarised): 16 s (32 k-points, light settings) and 36 s (108 k-points) on 16 vCPUs (Intel Xeon).", "r²SCAN relaxation (15 atoms, 5×5×5 k-mesh, spin-polarised, 5 steps): 15 s on 16 vCPUs (Intel Xeon).", "r²SCAN single point with band energies, 3 runs (30 atoms, spin-polarised): from 16 s (25 k-points, bands at 6 k-points) to 61 s (108 k-points, bands at 46 k-points) on 16 vCPUs (Intel Xeon), summing to 1.7 min.", "r²SCAN+SOC single point with band energies, 2 runs (30 atoms, 25 k-points): 39 s (bands at 6 k-points) and 87 s (with a search for the band edges over many further k-points) on 16 vCPUs (Intel Xeon).", "Together these used 89 vCPU-minutes."]}}